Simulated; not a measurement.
{"formula": "RbTbCdTe3", "space_group": "Cmcm", "property": "lattice thermal conductivity", "of": {"temperature_K": 300}, "method": {"name": "the phonons' Boltzmann equation with three-phonon, four-phonon and isotope scattering, and wave-like tunnelling between branches, on forces from r²SCAN+rVV10", "program": "Our DFT code, phono3py 4.13 and FourPhonon 1.3, with our own scripts for the force constants", "known_error": "In our test of r²SCAN near 300 K on 44 crystals that are bonded in three dimensions, it lay typically 13% above single crystals' measured values and 50% above polycrystals', and one in ten was off by a factor of 2."}, "notes": ["The crystal is taken as perfectly ordered, and any mixing of its elements on one kind of site, as in a solid solution, would usually lower the conductivity, and greatly if their masses differ widely.", "The conductivity is a mean over directions, for the perfect lattice as it is at 0 K, whether or not that survives to this temperature.", "The force constants were fitted to the forces in 118 randomly displaced supercells, with Born charges found by perturbation theory in our DFT code with r²SCAN.", "The strongest bonds set the cubic forces' share, which says little of a loosely held atom.", "The carriers' medians are weighted by the heat that each mode carries, and that of the free path needn't be the product of the other two. These medians follow whichever modes still carry the heat, so more scattering can raise them.", "The carriers' speed along a direction is only its part that way, and the figures that name no direction are of the mean.", "Branches are counted from the lowest at each wavevector.", "The phonons' mesh has 750 wavevectors, and a listed mode's share of the heat is that of all its equivalent wavevectors together. The modes nearest Γ also stand for the longer waves that the mesh misses, so their shares, and those of the lowest frequencies, depend on the mesh.", "Tunnelling between branches is in the conductivity, and is left out of the shares of the heat and of the medians.", "The 4f levels of Tb, which scatter phonons and hold heat in a real crystal, are left out.", "An element's sites are numbered in the order in which the structure lists them.", "Wavevectors q are in the reciprocal axes of the conventional cell. After ≡ comes the shortest equivalent one.", "Our tests of these vibrations against measurement had no crystal with a partly filled 4f shell in the core.", "The values leave out spin–orbit coupling.", "The remaining notes are on the crystal's structure and ground state.", "Tb is calculated as trivalent, with its 4f electrons held in the core, so their moment and levels are left out. Its PAW file is pslibrary's, regenerated with an added f projector that was set by agreement with VASP.", "The gap in r²SCAN+rVV10 is typically 20 to 30% too narrow, by our tests.", "With spin–orbit coupling a gap in r²SCAN+rVV10 is usually too narrow, so it needn't be nearer the real one than the gap without.", "The ground state's values with spin–orbit coupling are our DFT code's without it, plus the changes that VASP finds in r²SCAN, since our DFT code can't add it with our PAW files that hold 4f electrons in the core."], "caution": "The crystal's structure or ground state is in some doubt; see the notes after the results.", "values": {"conductivity_W_per_m_K": 0.99, "conductivity_by_axis_W_per_m_K": {"a": 1.6, "b": 0.39, "c": 0.99}, "isotopically_pure_conductivity_W_per_m_K": 0.99, "conductivity_in_100_nm_grains_W_per_m_K": 0.8, "conductivity_by_axis_within_one_100_nm_grain_W_per_m_K": {"a": 1.3, "b": 0.31, "c": 0.84}, "frequency_below_which_heat_is_carried_in_100_nm_grains_cm-1": {"50%": 34, "90%": 90}, "percent_of_heat_by_the_lowest_three_branches_in_100_nm_grains": 51, "lattice_thermal_diffusivity_mm2_per_s": 0.85, "isochoric_heat_capacity_MJ_per_m3_K": 1.16, "heat_carriers": {"median_free_path_nm": 15, "median_speed_km_per_s": 1.3, "median_lifetime_ps": 10, "percent_of_heat_capacity_that_carries_half_the_heat": 2.1}, "heat_carriers_along_the_best_direction": {"median_speed_km_per_s": 1.2, "median_lifetime_ps": 10, "percent_of_heat_capacity_that_carries_half_the_heat": 1.5}, "heat_carriers_along_the_worst_direction": {"median_speed_km_per_s": 0.84, "median_lifetime_ps": 17, "percent_of_heat_capacity_that_carries_half_the_heat": 0.34}, "frequency_below_which_heat_is_carried_cm-1": {"50%": 30, "90%": 80}, "percent_of_heat_by_frequency_cm-1": {"0 to 20": 28, "20 to 40": 40, "40 to 60": 15, "60 to 80": 7, "80 to 100": 3, "100 to 120": 3, "over 120": 4}, "percent_of_heat_by_branch": {"1": 19, "2": 17, "3": 21, "4": 8, "5": 8, "6": 2, "7 to 36": 24}, "modes_that_carry_the_most_heat": [{"branch": 3, "at": "q = (1/15, 0, 0)", "equivalent_wavevectors": 2, "frequency_cm-1": 15, "speed_km_per_s": 3.0, "lifetime_ps": 90, "percent_of_heat": 4.3}, {"branch": 3, "at": "q = (1/15, 1/5, 0)", "equivalent_wavevectors": 4, "frequency_cm-1": 18, "speed_km_per_s": 2.8, "lifetime_ps": 23, "percent_of_heat": 1.6}, {"branch": 3, "at": "q = (0, 0, 1/5)", "equivalent_wavevectors": 2, "frequency_cm-1": 18, "speed_km_per_s": 2.9, "lifetime_ps": 27, "percent_of_heat": 1.4}, {"branch": 3, "at": "q = (0, 1/5, 1/5)", "equivalent_wavevectors": 4, "frequency_cm-1": 19, "speed_km_per_s": 2.7, "lifetime_ps": 18, "percent_of_heat": 1.3}, {"branch": 3, "at": "q = (0, 1/5, 0)", "equivalent_wavevectors": 2, "frequency_cm-1": 9, "speed_km_per_s": 2.1, "lifetime_ps": 69, "percent_of_heat": 1.3}, {"branch": 3, "at": "q = (1/15, 1/5, 1/5)", "equivalent_wavevectors": 8, "frequency_cm-1": 24, "speed_km_per_s": 2.4, "lifetime_ps": 12, "percent_of_heat": 1.2}, {"branch": 4, "at": "q = (2/15, 1/5, 1/5)", "equivalent_wavevectors": 8, "frequency_cm-1": 34, "speed_km_per_s": 2.5, "lifetime_ps": 14, "percent_of_heat": 1.2}, {"branch": 2, "at": "q = (1/15, 0, 1/5)", "equivalent_wavevectors": 4, "frequency_cm-1": 15, "speed_km_per_s": 1.9, "lifetime_ps": 35, "percent_of_heat": 1.2}], "heat_capacity_weighted_anharmonic_linewidth_percent_of_frequency": 2.4, "cubic_forces_at_classical_thermal_displacements_percent_of_harmonic": 22, "four_phonon_percent_of_heat_carrying_phonons_scattering": 15, "tunnelling_percent_of_conductivity": 8}, "structure": {"cell": {"a": 4.488, "b": 15.999, "c": 11.753}, "sites": [["Rb", "4c", 0, 0.2484, 0.25], ["Tb", "4a", 0, 0, 0], ["Cd", "4c", 0, 0.5389, 0.25], ["Te", "4c", 0, 0.9289, 0.25], ["Te", "8f", 0, 0.3695, 0.5484]], "relaxed_in": "r²SCAN+rVV10", "starting_structure": "a calculated one from the Open Quantum Materials Database"}, "ground_state": {"method": "r²SCAN+rVV10", "program": "our DFT code", "energy_above_hull_meV_per_atom": 0, "magnetic_order_without_4f_moments": "none"}, "notes_on_the_results": {"notes": ["The conductivity would be 17% higher without four-phonon scattering, and 1% lower in the relaxation-time approximation.", "Our own correction for the longest sound waves, which phono3py's mesh samples poorly, gives 8% of the conductivity.", "The grains' walls are taken to scatter every phonon. The conductivity in grains includes 0.08 W/(m K) of tunnelling, which was calculated again with the walls' scattering added to the modes' widths. The values by axis within one grain include tunnelling.", "Tunnelling isn't calculated again for the mean values without four-phonon scattering and with one isotope of each element, but is held at 0.08 W/(m K).", "By the fitted force constants, the lowest optical mode at Γ is 28 cm⁻¹, with 46% of its kinetic energy on Te (37% on Te2), 32% on Tb and 22% on Rb; and the lowest mode of the waves that double the cell, at the zone-boundary point q = (1, 0, 0) ≡ (0, 1, 0), is 13 cm⁻¹, moving the atoms mostly along c, with 52% of its kinetic energy on Te (32% on Te2 and 20% on Te1), 27% on Tb and 13% on Cd. Under 40 cm⁻¹ the fit can be off by tens of cm⁻¹, and can hide a weak instability. A mode can be low because its atoms are heavy, so these shares needn't show which atom is held most loosely.", "A separate calculation of its harmonic spectrum, by frozen waves, found no imaginary mode at its own wavevectors.", "The remaining notes are on the crystal's structure and ground state.", "The ground state's band edges weren't searched for again with spin–orbit coupling, so its gap with that may be too wide."]}, "run_times": {"this_property": ["Drawing of randomly displaced supercells: 1 s on 4 vCPUs (AMD EPYC).", "Our DFT code, r²SCAN+rVV10 single point, 122 runs: from 12 s (48 atoms, 4 k-points) to 1.8 min (60 atoms, 12 k-points) on 16 vCPUs (AMD EPYC), summing to 66 min.", "Our DFT code, r²SCAN DFPT permittivity and Born charges with their ground state (12 atoms, 48 k-points, 256-point k-mesh for the field's response in a reduced basis): 1.9 min on one H100 GPU.", "phono3py and FourPhonon, phonon Boltzmann transport with three-phonon scattering and randomly sampled four-phonon processes, after a fit of force constants to given forces (12 atoms, 750 three-phonon q-points): 4.0 min on 16 vCPUs (Intel Xeon).", "Together these used 19 vCPU-hours and 1.9 min of an H100."]}}